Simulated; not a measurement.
{"formula": "CdInSbTe", "space_group": "R3m", "property": "second-order optical susceptibility", "method": {"name": "r²SCAN perturbation theory to third order, for the electrons at low frequency with the ions held, on the structure from r²SCAN+rVV10", "program": "The DFT code, with our own scripts for the figures over directions", "known_error": "The error of these figures isn't known, since our tests against measurement counted no such run."}, "notes": ["The response has local fields but no excitons, and keeps r²SCAN's own gap, which is about 0.5 eV on its k-mesh, though a mesh can miss the band edges.", "If spin–orbit coupling, which this response leaves out, makes the real gap narrower than r²SCAN's is without it, the electrons' response is probably larger, and if it closes or inverts the gap these values don't hold.", "The remaining notes are on the crystal's structure and ground state.", "The ground state's two gaps alone don't show whether spin–orbit coupling has inverted the bands.", "Without spin–orbit coupling, a narrow gap in r²SCAN+rVV10 of a compound of Sb, Te, Hg or Tl can be too wide as well as too narrow.", "With spin–orbit coupling a gap in r²SCAN+rVV10 is usually too narrow, unless the bands are inverted, so it needn't be nearer the real one than the gap without."], "caution": "Some of these results are doubtful; see the notes after them.", "structure": {"cell": {"a": 4.605, "c": 22.666}, "sites": [["Cd", "3a", 0, 0, 0], ["In", "3a", 0, 0, 0.4961], ["Sb", "3a", 0, 0, 0.123], ["Te", "3a", 0, 0, 0.6217]], "relaxed_in": "r²SCAN+rVV10", "starting_structure": "a calculated one, made by putting other elements into a structure from the Materials Project or the Crystallography Open Database and relaxing it with the learned potential PET-OMat"}, "values": {"powder_d_pm_per_V": null, "largest_d_with_pump_and_harmonic_polarised_alike_pm_per_V": null}, "ground_state": {"method": "r²SCAN+rVV10", "program": "dft", "energy_above_hull_meV_per_atom": 17, "magnetic_order": "none"}, "notes_on_the_results": {"notes": ["This run failed a check, so its figures are only in these notes, as calculated, and aren't given as values. In r²SCAN+rVV10 the least direct gap is only 0.52 eV, under our limit of 0.7 eV, below which a response of third order depends strongly on the gap, and may not be converged.", "d = χ⁽²⁾/2 in pm/V, with x along a and z along c: d₃₃ = +208, d₂₂ = −177, d₃₁ = −56.4, and symmetry gives the rest.", "Kurtz and Perry's root mean square over orientations, as for a powder, is 152 pm/V. With the pump and its harmonic polarised alike, d reaches 208 pm/V, along c.", "The electrons' refractive index at low frequency is 3.357 for light polarised across c and 3.216 along it. Miller's ratio, the powder's d over the cube of the mean susceptibility of 9.96, is 0.153 pm/V. The run bounds its own numerical error at 0.11 pm/V in an entry of d."]}, "run_times": {"this_property": ["r²SCAN DFPT Raman tensors and χ⁽²⁾ with their ground state (4 atoms, 5×5×5 k-mesh, 12×12×12 k-mesh for the density and further k-points of its own for the field's response): 9.4 min on 16 vCPUs (AMD EPYC)."]}}